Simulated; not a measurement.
{"material": "amorphous SiO₂/largely crystalline HfO₂ with an oxide layer of 75% Gd and 25% Mg", "family": "dipole layers between amorphous silica and largely crystalline hafnia", "design": {"dopant": "Gd", "codopant": "Mg", "share": 25}, "added_cations_1e14_per_cm2": {"Gd": 5.44, "Mg": 1.81}, "method": "Learned potentials made this structure. NEP89 quenched the two films, and PET-MAD relaxed them, and then, with every mass set to 25 u, melted the middle of the stack at 5000 K, held it at 3200 K for 4.5 ps, cooled it to 1400 K in 9 ps and then to 100 K, and relaxed it. r²SCAN in VASP at 420 eV (PAW, Γ point, dipole correction) then relaxed it for up to 12 steps, towards 0.12 eV/Å. Atoms tagged 0 stayed where the potentials put them, and those tagged 2 moved as one body. A threshold shift is the vacuum step of a blank, which is the same stack with a layer of HfO₂, less this stack's. The learned potential is poor for open 4f shells, so it melted Y in place of Gd, and only the DFT relaxation tells the two apart. There Gd is trivalent, with its 4f electrons held in the core, so their levels are left out of the gap. Our DFT code has no PAW file of Eu, Gd or Yb with 4f in the core, so VASP calculated these cells. The undoped ones are our DFT code's.", "check_against_measurements": "This method missed its check: for six elements, differences between mean shifts were 0.32 V off, where 0.25 was allowed and predicting no change gives 0.44. That supports a large change's direction, and not its size. The other quantities are unchecked. Measured with Gd alone, in other stacks: about −0.35 V from a cap of unknown dose, though +0.11 V without the gate's silicon overlayer (Caraveo-Frescas et al., Applied Physics Letters, 2012).", "limits": "There is no silicon channel, gate metal or fixed charge, and the layer was put at the interface by hand. The potentials have no explicit long-range electrostatics. PET-MAD's energies favour large dipoles more than r²SCAN's do, so it probably exaggerates differences between layers. The slab's free faces can set its gap. The melt's height is fixed by an assumed volume for each oxide, which the added thickness mostly repeats.", "note": "This is one small glass. Its step scatters from glass to glass by 0.6 to 1.2 V, depending on the layer, so only the mean of many is a prediction. A state's shares are of its weight inside VASP's PAW spheres, and another division would give other shares.", "zero_of_the_shifts": "The blank only adds HfO₂ to HfO₂, which should shift nothing, yet its vacuum step lies 0.26 ± 0.05 V from that of the stack with no layer, for an unknown cause. So the zero of these shifts is unsure by about that much, and those from the blank were mostly more negative than the measured ones.", "threshold_shift_of_all_cells_V": {"mean": -0.456, "standard_error": 0.075, "cells": 126, "mean_from_the_stack_with_no_layer": -0.186}, "r2SCAN": {"vacuum_step_hafnia_less_silica_eV": -0.333, "slab_gap_eV": 3.886, "highest_filled_state_shares": {"O": 0.95, "Si": 0.0, "Hf": 0.05, "Mg": 0.0, "Gd": 0.0}, "lowest_empty_state_shares": {"O": 0.25, "Si": 0.03, "Hf": 0.53, "Mg": 0.0, "Gd": 0.18}, "threshold_shift_V": -0.643, "largest_force_left_eV_per_angstrom": 0.289, "dopants": {"Gd": {"effective_coordination_number": 4.84, "oxygen_bond_angstrom": 2.273, "share_of_its_oxygens_on_Si": 0.59, "share_of_its_oxygens_on_Hf": 0.52}, "Mg": {"effective_coordination_number": 4.69, "oxygen_bond_angstrom": 2.039, "share_of_its_oxygens_on_Si": 0.5, "share_of_its_oxygens_on_Hf": 0.5}}, "Si_O_Si_bridges": 39, "oxygens_on_one_Si": 18, "O_O_bonds": 0}, "structure_from_the_learned_potentials": {"cell_angstrom": [10.5, 10.5, 29.0], "elements": "O O O O O O Si O Si Si Si O O O O O Si Si Si O O O O O O Si Si Si O O O Si O O O O Si O O O O Si O O O O Si Si O O Si Si O O Si O O O O O Si Si Si Si O O O Si O O O Si O O Hf O O Hf O Hf O O O Hf O Hf O O O O Hf O Hf Hf Hf Hf O O O O O O Hf O O O Hf O Hf O O O O Hf O O Hf Hf O O O Hf O O Hf O Hf O O O Hf Hf O O O Hf Hf O O O O Hf O O O Mg O O Gd Gd O O Mg Gd O Gd O O Gd O O O Gd", "tags": "1011100110110100010100100110001000010111100100001000111100111110010101012111221222212211122121112112112221111211222212122112211221112212211122211111111111111111111", "positions_angstrom": [[7.888, 2.518, 9.904], [5.072, 6.774, 6.448], [3.662, 4.711, 10.752], [7.599, 4.448, 11.42], [0.162, 8.284, 11.774], [7.881, 7.636, 6.111], [1.552, 8.604, 6.453], [6.632, 8.595, 10.983], [4.584, 5.147, 9.55], [4.148, 9.952, 6.286], [7.326, 10.043, 11.201], [5.274, 6.58, 10.158], [2.979, 3.093, 6.355], [2.38, 8.753, 15.296], [3.766, 5.393, 8.178], [9.77, 1.144, 8.542], [4.413, 2.364, 6.587], [3.803, 9.501, 15.776], [8.202, 1.289, 8.946], [0.015, 7.657, 14.564], [1.189, 4.68, 7.937], [5.832, 3.13, 6.279], [1.998, 2.401, 15.51], [2.469, 7.542, 7.318], [9.342, 5.638, 5.39], [1.414, 7.361, 11.215], [2.388, 3.222, 14.162], [9.357, 4.074, 5.836], [6.7, 7.83, 8.302], [0.802, 9.751, 7.317], [1.126, 6.757, 9.744], [0.252, 5.694, 8.798], [4.373, 0.968, 5.738], [9.897, 6.681, 7.797], [2.63, 5.498, 5.855], [8.036, 6.688, 10.23], [3.447, 0.871, 8.74], [8.905, 10.003, 11.807], [0.511, 9.973, 9.964], [5.915, 4.217, 9.324], [9.399, 5.979, 12.436], [7.42, 2.819, 6.558], [1.883, 1.278, 8.556], [0.916, 3.249, 13.44], [0.444, 3.66, 5.748], [4.423, 2.023, 8.175], [1.805, 4.212, 6.48], [0.62, 0.262, 8.556], [7.532, 0.031, 9.686], [3.784, 10.035, 7.878], [9.432, 7.019, 6.257], [6.34, 7.835, 6.725], [3.583, 2.483, 13.209], [9.843, 4.921, 9.918], [6.656, 7.412, 9.857], [2.79, 8.242, 11.44], [8.34, 2.939, 5.15], [7.462, 1.465, 7.492], [6.655, 1.275, 16.34], [3.682, 0.56, 10.306], [5.148, 3.016, 12.928], [8.783, 5.485, 11.035], [0.729, 8.786, 15.517], [3.541, 6.37, 6.903], [8.438, 3.956, 7.234], [5.658, 2.659, 11.432], [2.795, 9.296, 5.58], [6.725, 3.448, 10.502], [5.598, 9.187, 6.16], [1.003, 0.252, 12.458], [0.24, 7.899, 5.714], [0.046, 9.893, 11.494], [7.79, 3.008, 21.831], [3.892, 2.807, 18.074], [2.517, 6.262, 19.808], [4.44, 6.851, 14.299], [7.79, 10.009, 21.832], [3.952, 1.254, 22.329], [9.21, 3.002, 17.924], [1.286, 6.503, 23.424], [7.834, 1.256, 23.789], [10.318, 6.505, 22.03], [10.317, 3.005, 22.032], [8.086, 2.852, 19.618], [2.581, 4.754, 23.8], [1.287, 3.003, 23.424], [0.41, 8.458, 17.062], [6.587, 8.229, 19.945], [9.033, 1.16, 20.209], [7.834, 4.755, 23.787], [6.541, 3.002, 23.418], [3.576, 6.33, 17.994], [9.204, 4.754, 22.316], [5.309, 1.323, 17.853], [4.907, 4.61, 18.319], [7.475, 10.066, 19.672], [0.14, 1.253, 23.845], [1.308, 4.928, 18.751], [7.821, 4.672, 15.364], [5.394, 1.252, 23.85], [4.49, 9.954, 14.31], [6.451, 0.202, 12.359], [1.287, 10.002, 23.425], [0.14, 4.755, 23.846], [2.54, 6.507, 21.843], [1.211, 0.892, 18.492], [0.322, 6.46, 17.771], [8.631, 4.75, 20.191], [3.37, 6.341, 15.874], [10.316, 10.003, 22.033], [1.34, 5.94, 16.066], [6.556, 3.386, 18.061], [5.065, 10.003, 22.037], [6.54, 6.502, 23.418], [2.581, 1.257, 23.801], [5.393, 8.252, 23.849], [7.934, 6.65, 19.682], [9.204, 1.254, 22.317], [3.891, 0.315, 16.676], [2.539, 3.008, 21.841], [7.791, 6.507, 21.831], [6.212, 5.592, 14.636], [3.752, 7.982, 20.094], [2.582, 8.256, 23.798], [3.953, 8.253, 22.327], [8.664, 10.068, 18.072], [6.323, 0.384, 14.397], [5.394, 4.753, 23.849], [7.833, 8.255, 23.786], [6.178, 6.19, 18.645], [5.059, 7.977, 18.647], [7.964, 3.006, 16.384], [0.139, 8.252, 23.846], [5.065, 3.003, 22.037], [4.919, 5.077, 16.244], [6.541, 10.002, 23.419], [9.204, 8.253, 22.316], [8.925, 6.437, 17.974], [5.669, 9.915, 18.434], [9.054, 8.365, 20.202], [5.065, 6.502, 22.035], [3.952, 4.753, 22.328], [2.539, 10.009, 21.842], [4.004, 4.845, 20.136], [1.065, 7.545, 19.291], [0.318, 1.512, 14.391], [1.649, 6.187, 12.305], [6.512, 1.427, 19.586], [8.755, 8.129, 13.391], [3.23, 10.318, 12.153], [0.14, 10.226, 15.188], [6.077, 2.352, 14.05], [8.908, 0.04, 16.185], [3.853, 6.191, 12.31], [7.828, 9.704, 14.735], [1.631, 2.71, 17.765], [7.072, 7.045, 13.793], [2.794, 4.794, 14.322], [0.47, 5.436, 13.934], [5.321, 4.618, 13.113], [9.125, 1.871, 15.312], [4.455, 8.221, 16.565], [0.162, 9.694, 19.093]]}, "structure_after_r2SCAN": {"cell_angstrom": [10.5, 10.5, 29.0], "elements": "O O O O O O Si O Si Si Si O O O O O Si Si Si O O O O O O Si Si Si O O O Si O O O O Si O O O O Si O O O O Si Si O O Si Si O O Si O O O O O Si Si Si Si O O O Si O O O Si O O Hf O O Hf O Hf O O O Hf O Hf O O O O Hf O Hf Hf Hf Hf O O O O O O Hf O O O Hf O Hf O O O O Hf O O Hf Hf O O O Hf O O Hf O Hf O O O Hf Hf O O O Hf Hf O O O O Hf O O O Mg O O Gd Gd O O Mg Gd O Gd O O Gd O O O Gd", "tags": "1011100110110100010100100110001000010111100100001000111100111110010101012111221222212211122121112112112221111211222212122112211221112212211122211111111111111111111", "positions_angstrom": [[7.957, 2.552, 9.867], [5.072, 6.774, 6.448], [3.71, 4.667, 10.746], [7.542, 4.456, 11.368], [0.215, 8.162, 11.771], [7.881, 7.636, 6.111], [1.552, 8.604, 6.453], [6.569, 8.58, 10.944], [4.605, 5.08, 9.519], [4.148, 9.952, 6.286], [7.31, 10.0, 11.225], [5.334, 6.499, 10.114], [2.979, 3.093, 6.355], [2.325, 8.791, 14.957], [3.766, 5.393, 8.178], [9.77, 1.144, 8.542], [4.413, 2.364, 6.587], [3.895, 9.026, 15.384], [8.202, 1.289, 8.946], [-0.001, 7.326, 14.546], [1.189, 4.68, 7.937], [5.832, 3.13, 6.279], [2.058, 1.886, 15.333], [2.469, 7.542, 7.318], [9.342, 5.638, 5.39], [1.477, 7.234, 11.251], [2.424, 2.817, 14.049], [9.357, 4.074, 5.836], [6.7, 7.83, 8.302], [0.802, 9.751, 7.317], [1.142, 6.667, 9.775], [0.252, 5.694, 8.798], [4.373, 0.968, 5.738], [9.897, 6.681, 7.797], [2.63, 5.498, 5.855], [8.076, 6.716, 10.258], [3.447, 0.871, 8.74], [8.896, 9.84, 11.783], [0.482, 9.912, 9.932], [5.908, 4.125, 9.273], [9.512, 5.815, 12.346], [7.42, 2.819, 6.558], [1.883, 1.278, 8.556], [0.966, 2.93, 13.332], [0.444, 3.66, 5.748], [4.423, 2.023, 8.175], [1.805, 4.212, 6.48], [0.62, 0.262, 8.556], [7.532, 0.058, 9.728], [3.784, 10.035, 7.878], [9.432, 7.019, 6.257], [6.34, 7.835, 6.725], [3.628, 2.121, 13.069], [9.793, 4.869, 9.826], [6.679, 7.392, 9.848], [2.833, 8.145, 11.359], [8.34, 2.939, 5.15], [7.462, 1.465, 7.492], [6.967, 0.942, 16.288], [3.681, 0.515, 10.281], [5.183, 2.743, 12.877], [8.78, 5.429, 10.979], [0.742, 8.508, 15.409], [3.541, 6.37, 6.903], [8.438, 3.956, 7.234], [5.746, 2.484, 11.375], [2.795, 9.296, 5.58], [6.729, 3.389, 10.47], [5.598, 9.187, 6.16], [0.973, 0.117, 12.437], [0.24, 7.899, 5.714], [0.031, 9.756, 11.464], [7.89, 2.393, 21.623], [4.068, 2.262, 17.836], [2.62, 5.724, 19.624], [4.539, 6.47, 14.349], [7.89, 9.394, 21.624], [4.052, 0.639, 22.121], [9.396, 2.467, 17.767], [1.386, 5.888, 23.216], [7.934, 0.641, 23.581], [10.418, 5.89, 21.822], [10.417, 2.39, 21.824], [8.254, 2.286, 19.45], [2.681, 4.139, 23.592], [1.387, 2.388, 23.216], [0.662, 8.112, 16.974], [6.681, 7.68, 19.705], [9.197, 0.554, 20.014], [7.934, 4.14, 23.579], [6.641, 2.388, 23.21], [3.725, 5.791, 17.862], [9.304, 4.139, 22.108], [5.538, 0.86, 17.703], [5.052, 4.083, 18.171], [7.577, 9.488, 19.487], [0.24, 0.638, 23.636], [1.391, 4.503, 18.513], [7.985, 4.378, 15.208], [5.494, 0.638, 23.642], [4.584, 9.31, 13.885], [6.458, 0.128, 12.401], [1.387, 9.388, 23.216], [0.24, 4.14, 23.638], [2.64, 5.892, 21.634], [1.492, 0.385, 18.37], [0.432, 6.117, 17.624], [8.75, 4.177, 19.994], [3.471, 5.755, 15.807], [10.416, 9.388, 21.825], [1.433, 5.621, 15.937], [6.734, 2.92, 17.993], [5.165, 9.388, 21.829], [6.64, 5.887, 23.21], [2.681, 0.642, 23.593], [5.493, 7.637, 23.641], [8.021, 6.084, 19.488], [9.304, 0.639, 22.109], [4.572, -0.082, 15.995], [2.639, 2.393, 21.633], [7.891, 5.892, 21.623], [6.33, 5.221, 14.531], [3.889, 7.408, 19.929], [2.682, 7.641, 23.59], [4.053, 7.638, 22.119], [8.754, 9.535, 17.906], [6.168, 0.098, 14.45], [5.494, 4.138, 23.641], [7.933, 7.64, 23.578], [6.282, 5.681, 18.432], [5.128, 7.475, 18.453], [8.133, 2.709, 16.25], [0.239, 7.637, 23.638], [5.165, 2.388, 21.829], [5.068, 4.542, 16.113], [6.641, 9.387, 23.211], [9.304, 7.638, 22.108], [9.043, 5.923, 17.794], [5.701, 9.425, 18.263], [9.135, 7.765, 20.006], [5.165, 5.888, 21.827], [4.052, 4.138, 22.12], [2.639, 9.394, 21.634], [4.086, 4.26, 19.942], [1.209, 7.068, 19.197], [0.336, 1.117, 14.196], [1.821, 6.085, 12.343], [6.688, 0.875, 19.411], [8.74, 7.913, 13.367], [3.253, 10.203, 12.146], [-0.046, 9.859, 15.077], [6.031, 2.107, 14.088], [8.787, -0.222, 16.078], [4.085, 6.23, 12.234], [7.664, 9.396, 14.682], [1.717, 2.238, 17.605], [7.058, 6.682, 13.558], [2.874, 4.346, 14.33], [0.547, 5.14, 13.84], [5.314, 4.348, 13.04], [9.218, 1.638, 15.113], [4.21, 7.818, 16.454], [0.302, 9.271, 19.049]]}, "run_times": ["melt and quench of 2 cells with the learned potential PET-MAD, 64 runs (163 atoms): 2,871 to 4,697 s each on 4 vCPUs (AMD EPYC).", "r²SCAN relaxation in VASP, 126 runs (163 atoms): 988 to 4,144 s each on 16 vCPUs (AMD EPYC, Intel Xeon).", "HSE06 single point in VASP, 4 runs (163 atoms): 1,244 to 1,640 s each on 16 vCPUs (AMD EPYC, Intel Xeon)."]}